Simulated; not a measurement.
{"formula": "Ba5As2OSe", "space_group": "Cmc2_1", "property": "Bader charges", "method": {"name": "r²SCAN+rVV10, with Bader's analysis of the density", "program": "our DFT code", "known_error": "In our tests on over 100 crystals, our DFT code's and VASP's mean charges of an element differed by 0.01 e in the median, and by about 0.3 e at most, in perchlorates, where our DFT code's match a calculation with all the electrons."}, "notes": ["Sites are numbered by element in the order of the structure's list, and are given only where an element's atoms differ by 0.05 e or more.", "A Bader charge is not an oxidation state: in a salt it's usually smaller, and in an alloy it also counts how the atoms share the space.", "Our own script averages the atoms' charges, and gives any maximum of the density on a bond between two like atoms of a non-metal or metalloid to those atoms."], "caution": "The crystal's structure or ground state is in some doubt; see the notes after the results.", "structure": {"cell": {"a": 4.717, "b": 18.728, "c": 13.606}, "sites": [["Ba", "4a", 0, 0.0092, 0], ["Ba", "4a", 0, 0.2831, 0.2987], ["Ba", "4a", 0, 0.3418, 0.6241], ["Ba", "4a", 0, 0.3506, 0.9826], ["Ba", "4a", 0, 0.4775, 0.2335], ["As", "4a", 0, 0.1052, 0.2993], ["As", "4a", 0, 0.1463, 0.6529], ["O", "4a", 0, 0.4767, 0.5663], ["Se", "4a", 0, 0.1806, 0.96]], "relaxed_in": "r²SCAN+rVV10", "starting_structure": "a calculated one from the Alexandria database"}, "values": {"mean_charges_e": {"Ba": 1.33, "As": -1.89, "O": -1.44, "Se": -1.44}, "charges_of_unlike_sites_e": {"Ba1": 1.37, "Ba2": 1.29, "Ba3": 1.37, "Ba4": 1.31, "Ba5": 1.31}, "mean_basin_volumes_Å3": {"Ba": 29.5, "As": 46.1, "O": 18.3, "Se": 42.3}}, "ground_state": {"method": "r²SCAN+rVV10", "program": "our DFT code", "energy_above_hull_meV_per_atom": 46, "magnetic_order": "none"}, "notes_on_the_results": {"notes": ["The remaining notes are on the crystal's structure and ground state.", "At its size, the gap in r²SCAN+rVV10 is typically 20 to 40% too narrow, by our tests, and can be under half the real one."]}, "run_times": {"this_property": ["Our DFT code, r²SCAN+rVV10 single point with Bader charges (18 atoms, 80 k-points): 30 s on 16 vCPUs (AMD EPYC)."]}}